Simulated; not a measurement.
{"material": "amorphous Ba₅₀Hf₂₇Ta₂₃ oxide", "nominal_atomic_percent": {"Ba": 19.12, "Hf": 10.33, "O": 61.76, "Ta": 8.8}, "how_its_cells_were_made": "The learned potential PET-MAD-S 1.6 cooled 6 melts of about 99 atoms (starting temperature 4500 K) at 99 K/ps, with its pressure corrected to DFT's, to 45% of their starting temperature, and then to 300 K in a few ps. VASP, in r²SCAN+rVV10 without spin, then relaxed each glass's atoms and volume at 0 K. Springs kept the hot anions from pairing. So fast a quench leaves more disorder than a real glass has, and the composition may really crystallise or unmix.", "cell": "Number 1 of 6. One cell's values scatter about the glass's.", "atoms_in_the_cell": {"Ba": 19, "Hf": 11, "O": 61, "Ta": 8}, "structure": {"method": "A learned potential's quench, last relaxed in r²SCAN+rVV10 by our DFT code.", "cubic_cell_side_angstrom": 12.09, "positions_angstrom": {"Ba": [[0.19, 0.34, 9.02], [1.97, 8.43, 6.85], [8.95, 5.86, 5.44], [4.58, 9.57, 3.89], [7.34, 4.06, 1.35], [2.9, 3.0, 8.12], [4.55, 11.69, 8.06], [11.5, 6.29, 11.11], [10.8, 10.89, 5.52], [7.89, 5.75, 9.39], [4.6, 5.45, 3.31], [6.19, 2.97, 5.79], [2.71, 10.32, 11.12], [0.35, 0.12, 2.39], [8.3, 0.42, 8.66], [10.94, 2.41, 12.02], [3.48, 5.5, 11.14], [4.39, 1.56, 2.16], [7.68, 11.68, 1.08]], "Hf": [[0.33, 5.27, 7.88], [0.73, 4.89, 4.63], [7.52, 11.44, 4.66], [8.78, 7.9, 1.6], [11.89, 2.26, 5.92], [10.06, 3.24, 8.13], [8.59, 9.25, 10.82], [10.67, 8.68, 8.32], [9.26, 1.8, 3.6], [10.35, 5.16, 2.37], [5.2, 8.5, 9.36]], "O": [[9.76, 8.74, 3.47], [8.54, 6.21, 2.61], [8.54, 7.34, 11.78], [5.32, 6.7, 1.17], [6.33, 9.7, 8.11], [0.93, 0.5, 6.25], [7.19, 7.22, 7.01], [10.67, 8.98, 10.41], [1.43, 2.12, 1.39], [8.33, 3.92, 7.52], [9.65, 9.61, 0.61], [1.09, 4.78, 0.16], [9.16, 1.66, 1.64], [0.37, 8.99, 4.63], [9.86, 2.21, 9.76], [5.82, 3.22, 3.21], [11.67, 10.24, 7.85], [0.08, 11.32, 11.78], [3.53, 4.0, 1.36], [9.61, 8.53, 6.56], [3.2, 10.73, 5.91], [0.89, 8.54, 11.63], [2.07, 5.28, 3.19], [9.01, 11.61, 3.46], [3.91, 3.03, 10.48], [7.05, 8.95, 1.59], [5.31, 6.68, 8.69], [12.08, 9.57, 1.95], [6.56, 4.11, 10.85], [10.36, 1.48, 7.04], [9.26, 3.8, 3.52], [10.89, 7.15, 1.54], [11.38, 6.35, 3.97], [1.46, 3.04, 5.06], [6.37, 5.51, 5.26], [4.32, 9.63, 1.25], [5.97, 11.64, 3.5], [8.63, 8.66, 8.89], [1.67, 5.2, 9.22], [11.18, 4.21, 5.92], [4.23, 7.4, 5.74], [10.59, 5.07, 8.87], [11.99, 7.28, 8.2], [6.03, 1.66, 8.96], [7.89, 1.29, 5.01], [3.93, 1.38, 6.1], [4.23, 8.02, 11.1], [1.37, 5.85, 6.23], [8.46, 11.18, 10.74], [2.57, 0.21, 9.33], [2.59, 0.12, 3.57], [9.98, 4.57, 0.56], [6.89, 9.42, 5.2], [11.98, 4.01, 2.74], [4.55, 4.67, 7.04], [5.98, 1.49, 0.02], [3.58, 9.38, 8.82], [8.36, 10.97, 6.6], [0.25, 3.07, 7.9], [6.49, 9.08, 10.95], [11.09, 1.38, 4.24]], "Ta": [[5.48, 8.41, 0.5], [11.48, 8.2, 3.26], [11.58, 9.61, 0.05], [7.72, 9.09, 6.89], [2.61, 0.3, 5.4], [5.65, 2.52, 10.58], [5.38, 6.28, 6.66], [1.68, 3.96, 1.68]]}}, "density": {"method": "The volume that VASP's r²SCAN+rVV10 gave after the learned potential's quench.", "known_error": "It was 4% from the measured density (root mean square) in 45 oxide glasses and dense films.", "g_per_cm3": 6.57}, "thermal_conductivity": {"method": "Calculated by the harmonic theory of Allen and Feldman, in r²SCAN+rVV10 without spin, by our plane-wave PAW DFT code. That relaxed the cell's atoms again at its volume, to 0.003 eV/Å, and found its force constants by perturbation theory, at 500 eV and Γ. They were interpolated to 4×4×4 wavevectors, with the long-ranged forces of the Born charges. A mode's diffusivity sums its couplings to the others by the heat flux, and we gave that sum's delta function a Gaussian's standard deviation of 0.82 meV, which is four spacings of the lower half of the modes. The modes have Bose–Einstein statistics, and the structure is frozen at every temperature. Anharmonicity, the long free paths of sound waves, any electrons' heat and a film's interfaces are left out.", "known_error": "It usually reads low, and it failed its check on films. For about 55 bulk oxide glasses at room temperature, it gave a median 0.8 of the measured value, and 0.65 to 1.1 for eight in ten. About a quarter of those were measured as diffusivities, which we multiplied by our own heat capacities. For 19 oxide and nitride films the median was 0.8 too, but that range was 0.5 to 1.6, and it predicted the changes between one laboratory's films no better than assuming none. In–Zn and In–Ga–Zn oxides read 0.45 to 0.75, and no oxide of Hf or Zr could be checked. Other temperatures are nearly unchecked, and the cold values can be much lower still, as Si₃N₄'s was at 100 K.", "at_300_k_w_per_m_k": 0.446, "along_x_y_and_z_at_300_k_w_per_m_k": [0.415, 0.45, 0.472], "by_temperature_w_per_m_k": {"100 K": 0.286, "150 K": 0.348, "200 K": 0.392, "250 K": 0.423, "300 K": 0.446, "400 K": 0.474, "500 K": 0.49, "600 K": 0.5}}, "dielectric_response": {"method": "Perturbation theory in r²SCAN+rVV10 by our DFT code, on a shifted 2×2×2 mesh, with the ions' part from the harmonic modes at Γ. One soft mode can dominate that part in a cell.", "known_error": "These weren't themselves checked against measurements. In 356 oxide cells both constants were a median 2% above those of a method in VASP, whose static constant erred by about 25% against measured oxides. That one was 1.6 to 1.8 times too high for five of nine films with much La or Zr, and only 0.4 to 0.6 of the four highest measured constants, those of Nb₂O₅, SrTa₂O₆, LaLuO₃ and a bismuth borate.", "electronic_dielectric_constant": 3.47, "static_dielectric_constant": 13.2, "mean_born_charges_e": {"Ba": 2.73, "Hf": 4.23, "O": -2.21, "Ta": 4.52}}, "run_times": ["r²SCAN+rVV10 relaxation, perturbation theory with a field and Allen–Feldman sums in our DFT code (99 atoms): 963 s on 16 vCPUs (AMD EPYC)."]}